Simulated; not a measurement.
{"material": "amorphous Ga₅₀Sn₂₃Zn₁₈Zr₉ oxide", "family": "amorphous oxide semiconductors", "design": {"base": "Ga", "second": "Zn", "second_percent": 18, "third": "Sn", "third_percent": 23, "fourth": "Zr", "fourth_percent": 9}, "nominal_atomic_percent": {"Ga": 19.46, "O": 61.09, "Sn": 8.95, "Zn": 7.0, "Zr": 3.5}, "method": "One cell of this glass, which learned potentials quenched from the melt and DFT then relaxed. One cell's values scatter about the glass's. Springs kept the hot anions from pairing. So fast a quench leaves more disorder than a real glass has, and the composition may really crystallise or unmix. VASP then calculated the cells in r²SCAN+rVV10 at one k-point, without spin. A cell counts as relaxed if no force is over 0.15 eV/Å. A learned potential proposes how the ions follow a strain or a field, and directions in which it slides are pinned. That can leave one cell's modulus a fifth too high. The moduli are Voigt's averages, an upper bound. Neighbours are counted within 1.32 times the cation's usual distance to its three nearest anions, and their means are over the cations. The mean bond length averages each kind of bond's median. The formation energy is from the elements' crystals and molecules, whose runs had their own cutoff and k-meshes, with no correction. The electrons' responses are plain r²SCAN's. ε∞ is from our DFT code, by perturbation theory on a 3×3×3 mesh, with the cells as VASP had relaxed them. The ions' part of κ is VASP's, with Born charges from a finite field at one k-point. The spectrum is VASP's, of independent electrons on a 3×3×3 mesh, with the empty bands raised by HSE06's shift. Tauc's line is fitted where α is 30,000 to 200,000 per cm, and no gap is given where it ends well below the cells' lowest transitions. The index is at 633 nm, from our DFT code's ε∞, with that spectrum's dispersion.", "check_against_measurements": {"summary": "Against measurements on dense films and bulk glasses of oxides and oxynitrides, this method's mean error, and its root-mean-square error in a change, were: density 1% low and 5% (45 cases); Young's modulus 18% low and 21% (29 cases); index 1% high and 3% (34 cases); dielectric constant κ 3% low and 37% (76 cases); Tauc gap 13% low and 23% (31 cases, and 1 with no value). Over amorphous materials of all sorts, they were 1% high and 2% for 50 bond lengths, and 1% high and 13% for 53 coordination numbers. No formation energy or thermal conductivity was compared. Those cases had ε∞ from VASP's finite field at one k-point, so the index and κ with our DFT code's ε∞ haven't been compared with measurements.", "properties": {"density": {"bar": "met", "least_change_taken_as_resolved": "12%"}, "Young's modulus": {"bar": "missed, with an error in a change of 21% (23% among films), against a bar of 11% and 64% for predicting no change", "least_change_taken_as_resolved": "26%"}, "refractive index": {"bar": "missed, with an error in a change of 4.1% among films, against a bar of 3.5% and 19% for predicting no change", "least_change_taken_as_resolved": "7%"}, "dielectric constant κ": {"bar": "missed, with an error in a change of 37% (45% among films), against a bar of 15% and 90% for predicting no change", "least_change_taken_as_resolved": "57%"}, "mean bond length": {"bar": "missed, with an error in a change of 2.7% among films, against a bar of 2% and 22% for predicting no change", "least_change_taken_as_resolved": "4%"}, "mean coordination number": {"bar": "missed, with an error in a change of 13% (15% among films), against a bar of 10% and 69% for predicting no change", "least_change_taken_as_resolved": "17%"}}}, "atoms_in_the_cell": {"Ga": 20, "O": 61, "Sn": 9, "Zn": 7, "Zr": 3}, "density_g_per_cm3": 5.667, "youngs_modulus_gpa": 120.365, "mean_coordination": 4.949, "mean_bond_length_angstrom": 1.985, "formation_energy_ev_per_atom": -2.006, "static_dielectric_constant": 14.24, "refractive_index": 2.017, "bulk_modulus_gpa": 102.494, "shear_modulus_gpa": 46.142, "electronic_dielectric_constant": 3.926, "hse06_gap_between_levels_at_gamma_ev": 3.162, "failures": [], "structure_from_the_learned_potential": {"cubic_cell_side_angstrom": 10.708, "positions_angstrom": {"Ga": [[8.82, 3.641, 0.844], [8.264, 9.015, 8.321], [7.863, 5.255, 3.288], [7.148, 7.3, 5.294], [3.845, 4.681, 4.537], [5.468, 4.273, 1.432], [3.376, 9.276, 0.992], [6.781, 4.001, 5.84], [0.106, 10.312, 2.497], [5.79, 7.563, 2.335], [9.824, 7.968, 4.037], [4.312, 6.599, 6.642], [6.521, 1.384, 0.24], [8.15, 5.805, 7.862], [2.036, 7.436, 4.248], [7.671, 10.308, 2.638], [1.26, 3.766, 6.403], [6.352, 3.618, 9.214], [1.304, 10.18, 5.058], [5.355, 9.279, 7.294]], "O": [[0.712, 8.88, 3.555], [1.921, 2.508, 2.114], [5.061, 6.127, 1.125], [9.765, 9.884, 8.901], [10.308, 1.758, 9.533], [0.2, 3.732, 4.746], [3.997, 8.122, 2.525], [0.286, 2.473, 7.21], [5.706, 1.779, 9.388], [5.143, 4.883, 5.839], [1.078, 7.346, 8.445], [2.819, 9.022, 4.933], [3.699, 2.727, 7.867], [4.127, 0.313, 0.356], [8.421, 8.512, 5.0], [3.099, 6.238, 5.26], [7.38, 3.674, 7.644], [0.504, 0.177, 0.853], [7.716, 5.725, 6.085], [4.111, 4.348, 2.76], [7.896, 3.754, 4.317], [7.402, 4.577, 1.609], [6.137, 9.362, 3.06], [7.003, 5.548, 9.32], [0.351, 0.752, 3.941], [6.549, 6.499, 3.67], [1.628, 4.752, 7.924], [1.751, 6.218, 2.872], [4.057, 1.278, 3.943], [0.203, 9.641, 6.419], [7.861, 2.876, 10.163], [4.4, 8.268, 10.39], [6.031, 2.25, 5.861], [6.554, 8.391, 8.819], [10.518, 4.204, 0.219], [4.466, 0.205, 7.695], [9.212, 9.239, 2.435], [2.5, 2.617, 10.269], [0.344, 6.931, 5.133], [5.523, 2.36, 1.564], [10.113, 7.256, 10.639], [2.097, 0.813, 6.101], [3.707, 8.297, 7.514], [7.179, 9.913, 7.125], [8.818, 1.316, 6.966], [4.905, 4.12, 10.268], [1.948, 8.575, 0.063], [5.622, 7.784, 6.088], [9.636, 4.798, 8.384], [9.038, 7.415, 7.825], [4.177, 6.006, 8.469], [7.076, 7.722, 0.981], [2.914, 10.413, 2.426], [8.066, 0.781, 4.033], [9.363, 6.337, 2.987], [9.716, 2.48, 1.956], [5.306, 10.449, 5.507], [2.774, 3.312, 5.292], [2.305, 5.727, 10.387], [1.922, 0.155, 8.945], [7.591, 0.221, 0.957]], "Sn": [[3.683, 1.597, 1.974], [4.316, 9.82, 3.86], [2.883, 7.642, 9.192], [0.616, 2.209, 0.519], [7.267, 0.671, 5.845], [9.195, 2.815, 8.249], [5.974, 7.036, 10.142], [3.672, 1.138, 9.253], [3.186, 4.279, 9.13]], "Zn": [[0.285, 5.33, 3.73], [8.933, 7.564, 1.318], [9.307, 2.371, 3.893], [3.074, 5.935, 1.571], [0.229, 9.278, 10.279], [0.02, 7.766, 6.881], [1.489, 2.356, 4.013]], "Zr": [[0.397, 0.473, 7.784], [0.259, 5.829, 9.608], [4.024, 1.519, 6.105]]}}, "structure_relaxed_by_dft": {"cubic_cell_side_angstrom": 10.691, "positions_angstrom": {"Ga": [[8.811, 3.646, 0.844], [8.255, 8.988, 8.314], [7.846, 5.241, 3.286], [7.13, 7.3, 5.273], [3.838, 4.675, 4.531], [5.465, 4.263, 1.428], [3.356, 9.274, 1.01], [6.775, 3.988, 5.825], [0.12, 10.307, 2.487], [5.763, 7.547, 2.321], [9.803, 7.968, 4.018], [4.3, 6.591, 6.64], [6.544, 1.383, 0.233], [8.127, 5.783, 7.849], [2.041, 7.433, 4.223], [7.666, 10.278, 2.625], [1.252, 3.773, 6.39], [6.336, 3.601, 9.193], [1.306, 10.171, 5.049], [5.343, 9.266, 7.284]], "O": [[0.732, 8.879, 3.549], [1.931, 2.518, 2.111], [5.025, 6.116, 1.117], [9.751, 9.878, 8.884], [10.292, 1.741, 9.525], [0.185, 3.714, 4.737], [3.967, 8.111, 2.547], [0.308, 2.473, 7.225], [5.704, 1.757, 9.362], [5.127, 4.868, 5.857], [1.074, 7.362, 8.435], [2.825, 9.009, 4.951], [3.702, 2.738, 7.86], [4.113, 0.327, 0.372], [8.399, 8.532, 4.994], [3.085, 6.228, 5.253], [7.377, 3.665, 7.628], [0.534, 0.186, 0.843], [7.705, 5.721, 6.062], [4.103, 4.3, 2.755], [7.894, 3.732, 4.306], [7.387, 4.587, 1.593], [6.122, 9.344, 3.05], [6.99, 5.518, 9.32], [0.336, 0.774, 3.937], [6.517, 6.478, 3.66], [1.635, 4.777, 7.902], [1.74, 6.193, 2.862], [4.076, 1.292, 3.949], [0.191, 9.627, 6.404], [7.851, 2.86, 10.148], [4.395, 8.291, 10.38], [6.036, 2.236, 5.856], [6.53, 8.331, 8.766], [10.511, 4.209, 0.215], [4.452, 0.209, 7.683], [9.212, 9.211, 2.428], [2.471, 2.618, 10.232], [0.335, 6.916, 5.114], [5.552, 2.346, 1.571], [10.097, 7.269, 10.618], [2.097, 0.823, 6.093], [3.686, 8.288, 7.508], [7.169, 9.92, 7.145], [8.821, 1.329, 6.922], [4.881, 4.087, 10.261], [1.93, 8.55, 0.097], [5.591, 7.79, 6.045], [9.626, 4.774, 8.363], [9.043, 7.382, 7.842], [4.199, 6.011, 8.491], [7.047, 7.706, 0.958], [2.903, 10.42, 2.449], [8.058, 0.777, 4.011], [9.341, 6.332, 2.976], [9.706, 2.47, 1.946], [5.306, 10.436, 5.503], [2.768, 3.308, 5.29], [2.288, 5.72, 10.363], [1.94, 0.114, 8.932], [7.593, 0.176, 0.926]], "Sn": [[3.699, 1.618, 1.99], [4.31, 9.809, 3.869], [2.871, 7.655, 9.194], [0.616, 2.218, 0.522], [7.269, 0.654, 5.823], [9.184, 2.795, 8.242], [5.932, 7.007, 10.111], [3.663, 1.139, 9.248], [3.174, 4.28, 9.117]], "Zn": [[0.271, 5.32, 3.731], [8.898, 7.535, 1.306], [9.329, 2.35, 3.904], [3.041, 5.893, 1.552], [0.217, 9.26, 10.27], [0.021, 7.749, 6.858], [1.508, 2.356, 4.012]], "Zr": [[0.411, 0.465, 7.769], [0.242, 5.836, 9.572], [4.027, 1.535, 6.103]]}}, "run_times": ["melt and quench on the learned potential PET-MAD-S 1.6, 6 runs (98 to 103 atoms): 4,525 to 9,113 s each on 4 vCPUs (AMD EPYC, Intel Xeon).", "r²SCAN response to a field in our DFT code, 4 runs (100 to 103 atoms): 28 to 30 s each on one H100."]}